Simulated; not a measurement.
{"formula": "KSr2SbCl8", "space_group": "P2/m", "property": "Mössbauer parameters", "of": {"nucleus": "121Sb"}, "method": {"name": "r²SCAN+rVV10", "program": "dft", "known_error": "In our tests its isomer shifts missed 16 measured ones by 0.5 mm/s on average, and its quadrupole couplings missed 83 measured ones of various elements, three of them Sb's, by 10% in the median."}, "notes": ["The parameters are for atoms at rest. Velocities are for the γ ray of 37.13 keV. The coupling is eQVzz, for the ground level's tabulated quadrupole moment Q of −543 mb (Stone, IAEA, INDC(NDS)-0833, 2021).", "The isomer shift is against InSb, from the density at the nucleus by a straight line that is fitted to the measured shifts of 16 sites. In our tests that line put InSb itself at +0.47 mm/s, and not at zero. How well it ranks similar crystals hasn't been tested.", "Spin–orbit coupling is left out, which can move the gradients at and beside Sb. In our tests it moved some heavy elements' by next to nothing, and Bi's in Bi₂Se₃ by over half.", "The remaining notes are on the crystal's structure and ground state.", "The gap of a halide in r²SCAN+rVV10 is typically 25 to 35% too narrow, by our tests.", "With spin–orbit coupling a gap in r²SCAN+rVV10 is usually too narrow, so it needn't be nearer the real one than the gap without."], "values": {"sites": {"Sb": {"isomer_shift_mm_per_s": -10.83, "quadrupole_coupling_mm_per_s": -2.65, "Vzz_1e21_V_per_m2": 6.04, "asymmetry": 0.02, "Vzz_axis": "towards a neighbouring Cl"}}}, "structure": {"cell": {"a": 6.457, "b": 8.89, "c": 6.515, "beta": 90.39}, "sites": [["K", "1a", 0, 0, 0], ["Sr", "2l", 0.5, 0.2483, 0.5], ["Sb", "1b", 0, 0.5, 0], ["Cl", "2m", 0.2569, 0, 0.3759], ["Cl", "2n", 0.2403, 0.5, 0.3429], ["Cl", "4o", 0.2422, 0.2836, 0.8598]], "relaxed_in": "r²SCAN+rVV10", "starting_structure": "a calculated one from the Alexandria database"}, "ground_state": {"method": "r²SCAN+rVV10", "program": "dft", "energy_above_hull_meV_per_atom": 89, "magnetic_order": "none"}, "notes_on_the_results": {"notes": ["By Löwdin's projections, Sb's valence shell holds 1.95 s and 1.87 p electrons, of which the p orbital along the axis of Vzz holds 0.61 electrons, and the two across it 0.63 each on average. These counts move charge from anions to cations, so they compare only between sites with like neighbours, and to about 0.03 electron. In our tests an imbalance of under 0.2 electron followed the gradient poorly. In a few test crystals an s electron was worth about −19 mm/s of shift, and a p electron +1."]}, "run_times": {"this_property": ["r²SCAN+rVV10 single point with electric field gradients (12 atoms, 96 k-points): 13 s on 16 vCPUs (Intel Xeon).", "r²SCAN+rVV10 single point (12 atoms, 96 k-points): 15 s on 16 vCPUs (Intel Xeon).", "Together these used 7.5 vCPU-minutes."]}}